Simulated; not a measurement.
{"material": "amorphous Ti₀.₉Hf₀.₁O₂ on monolayer MoS₂", "family": "amorphous insulators on monolayer channels", "design": {"channel": "MoS2", "host": "Ti", "guest": "Hf", "share": 0.1, "nitrogen": 0}, "what": "one periodic stack of amorphous Ti₀.₉Hf₀.₁O₂ and monolayer MoS₂, with two interfaces", "formula": "Hf4Mo12Ti34H8O80S24", "method": "A stack is periodic, with one perfect trigonal prismatic sheet of 12 formula units between the two faces of a film of the insulator. The film was melted and quenched alone by the learned potential PET-MAD, with every mass set to 25 u, and four hydrogens on each face, which extra anions balance (two H₂O in an oxide). Restraints kept it within 21 Å, the anions apart, and each hydrogen on an anion near its face. That potential, with D3's dispersion, laid the sheet on the film and set the stack's height. Then r²SCAN+rVV10 relaxed its atoms for up to about eight steps at Γ, and r²SCAN at one other k-point lined up the sheet and the film's middle by the potentials at their atoms. The insulator's edges are medians over 6 cells of the glass alone, which PET-MAD quenched and r²SCAN relaxed. They are from PBE0 with 1/ε∞ of exact exchange, in one snapshot of PET-MAD's zero-point and 300 K vibrations. The sheet is cut from the 2H crystal, as r²SCAN+rVV10 relaxes that. Its edges are the free sheet's in HSE06, each moved as spin–orbit coupling moves r²SCAN's. The code is our DFT code, but for the crystal, the spin–orbit shifts and the glass's ε∞, which are VASP's.", "check_against_measurements": {"summary": "This method failed its check, against 20 barriers for holes by photoemission on MoS₂ and WS₂ of one or more layers. A change of insulator was 1.31 eV off (root mean square), where 0.5 was allowed and predicting no change gives 1.28. The values were 1.0 eV off, and the worst, one each of TiO₂ and ZnO, 2.5 eV. Three changes of channel on silica were 0.95 eV off, against 0.57. Six conduction edges by internal photoemission were from 0.4 eV too low to 1.4 eV too high. These figures are from before hydrogen was tethered to the anions in the melt. The channel's gap, which the barrier for electrons subtracts, is unchecked, as are the density, the permittivity and the bonds.", "properties": {}}, "caveats": ["The barriers rest on the dipoles of the film's faces, which the potential and the assumed amount of hydrogen set, and the standard errors leave that out. The potential feels no long-range field, and nothing keeps a film unpolarised. So a stack's barriers are for the film's middle, between faces whose own can differ by 2 eV. An insulator that is grown on a sheet may meet it quite differently, and its screening of the sheet's gap isn't included.", "A stack has a gap if r²SCAN gives it over 0.3 eV at its one k-point. The others are averaged in, and the mean is unsound if they are the majority.", "By our own rule, a cell is partly crystallised if its cations' strongest Bragg peak is over half a perfect crystal's. Glassy ones have 0.15 to 0.4 of it, and some lie between.", "The hybrid's gaps of these glasses can miss those of real films by about 2 eV either way. Silica's is 9.9 eV against a measured 8.9 (Afanas'ev and Stesmans, 2000).", "The quick quench leaves defects in some films, such as molecules of water, or silicon with under four anions."], "against_photoemission": "This very pair wasn't compared. In the check's TiO₂ on monolayer MoS₂, the barrier for holes is within 0.1 eV of one group's measured value. In the check's TiO₂ on multilayer MoS₂, the barrier for holes is 2.49 eV above one group's measured value. Those two groups' measurements conflict by about 2.5 eV, once the calculated change with thickness is allowed for. This design may miss by another amount.", "this_stack": {"electron_barrier_ev": 0.424, "hole_barrier_ev": 2.157, "r2scan_gap_at_one_k_point_ev": 1.681}, "mean_of_all_stacks": {"electron_barrier_ev": 0.544, "hole_barrier_ev": 2.038, "percent_with_a_gap": 100.0}, "partly_crystallised": false, "strongest_bragg_peak_of_the_cations": 0.238, "closest_pair_across_without_hydrogen": {"atoms": "S–O", "angstrom": 3.03}, "hydrogens_on_no_anion": 0, "oxygens_with_two_or_more_hydrogens": 1, "quench_ps": 14.7, "structure_from_learned_potential": {"lattice_angstrom": [[11.0, 0.0, 0.0], [-5.5, 9.526, 0.0], [0.0, 0.0, 24.062]], "sites_fractional": [["Mo", 0.1698, 0.6645, 0.0667], ["S", 0.838, 0.3315, 0.0038], ["S", 0.8366, 0.3311, 0.1327], ["Mo", 0.3372, 0.998, 0.0664], ["S", 0.002, 0.6636, 0.0026], ["S", 0.0048, 0.6663, 0.1319], ["Mo", 0.1693, 0.1655, 0.0669], ["S", 0.8354, 0.8303, 0.0027], ["S", 0.8368, 0.832, 0.1317], ["Mo", 0.336, 0.4987, 0.0674], ["S", 0.0033, 0.1667, 0.0029], ["S", 0.0035, 0.1648, 0.1321], ["Mo", 0.5024, 0.8313, 0.0668], ["S", 0.1693, 0.4974, 0.0027], ["S", 0.1705, 0.5, 0.132], ["Mo", 0.5042, 0.3318, 0.0677], ["S", 0.1693, 0.9984, 0.0022], ["S", 0.1697, 0.998, 0.1302], ["Mo", 0.6695, 0.6646, 0.0676], ["S", 0.3381, 0.3324, 0.0033], ["S", 0.3362, 0.3318, 0.1317], ["Mo", 0.8369, 0.9983, 0.067], ["S", 0.503, 0.6644, 0.0028], ["S", 0.5023, 0.6655, 0.1318], ["Mo", 0.6702, 0.1651, 0.0676], ["S", 0.3364, 0.8311, 0.0018], ["S", 0.3354, 0.8307, 0.1309], ["Mo", 0.8373, 0.4978, 0.0682], ["S", 0.5049, 0.1662, 0.0025], ["S", 0.5025, 0.1647, 0.1317], ["Mo", 0.0022, 0.8305, 0.0667], ["S", 0.6717, 0.4986, 0.0042], ["S", 0.6698, 0.4984, 0.1327], ["Mo", 0.004, 0.332, 0.0681], ["S", 0.6703, 0.999, 0.0026], ["S", 0.6694, 0.9977, 0.1317], ["O", 0.4099, 0.8201, 0.5388], ["Hf", 0.2544, 0.6228, 0.7807], ["O", 0.5722, 0.09, 0.7926], ["O", 0.5989, 0.2661, 0.5083], ["Ti", 0.5945, 0.82, 0.7072], ["Ti", 0.771, 0.0807, 0.472], ["Ti", 0.1074, 0.9505, 0.7813], ["Ti", 0.8416, 0.6118, 0.6365], ["O", 0.7607, 0.2204, 0.4369], ["O", 0.5326, 0.2678, 0.2924], ["O", 0.3019, 0.0198, 0.3655], ["O", 0.4191, 0.975, 0.2422], ["O", 0.0306, 0.338, 0.6229], ["Ti", 0.6364, 0.4385, 0.851], ["O", 0.5675, 0.63, 0.5928], ["Ti", 0.0538, 0.9326, 0.2978], ["O", 0.0786, 0.6015, 0.8128], ["O", 0.1206, 0.1643, 0.6383], ["Ti", 0.4242, 0.0798, 0.303], ["Ti", 0.055, 0.8844, 0.5666], ["O", 0.4453, 0.6132, 0.5076], ["O", 0.1677, 0.7953, 0.5526], ["O", 0.3148, 0.465, 0.6416], ["O", 0.1191, 0.6778, 0.4385], ["Ti", 0.4894, 0.4949, 0.6458], ["Ti", 0.7252, 0.7528, 0.3205], ["O", 0.6812, 0.823, 0.892], ["O", 0.1829, 0.1202, 0.8114], ["O", 0.2464, 0.4371, 0.7717], ["O", 0.0989, 0.9899, 0.7086], ["O", 0.7098, 0.5581, 0.4623], ["O", 0.2374, 0.0138, 0.5994], ["O", 0.8117, 0.0773, 0.818], ["Ti", 0.5513, 0.6649, 0.8525], ["Ti", 0.8225, 0.9286, 0.845], ["O", 0.7373, 0.3846, 0.8949], ["O", 0.9423, 0.731, 0.5148], ["Ti", 0.6845, 0.0563, 0.6179], ["O", 0.1874, 0.309, 0.537], ["Ti", 0.6227, 0.4046, 0.3438], ["Ti", 0.9483, 0.5264, 0.7581], ["Ti", 0.4074, 0.2245, 0.4657], ["O", 0.7881, 0.4412, 0.374], ["O", 0.5119, 0.0742, 0.5956], ["O", 0.9694, 0.0122, 0.8933], ["O", 0.7079, 0.7663, 0.5065], ["Hf", 0.3407, 0.3188, 0.7958], ["O", 0.332, 0.5492, 0.3363], ["O", 0.3092, 0.2832, 0.714], ["O", 0.0683, 0.791, 0.332], ["O", 0.6706, 0.041, 0.6997], ["O", 0.4501, 0.2931, 0.6241], ["O", 0.3278, 0.7852, 0.3766], ["O", 0.921, 0.6484, 0.7101], ["O", 0.672, 0.5349, 0.6819], ["O", 0.6015, 0.8168, 0.3211], ["O", 0.0567, 0.8941, 0.4332], ["O", 0.0567, 0.5113, 0.3393], ["O", 0.4789, 0.2791, 0.8327], ["O", 0.2717, 0.3678, 0.876], ["O", 0.9094, 0.2244, 0.5299], ["O", 0.353, 0.0409, 0.4904], ["O", 0.9443, 0.5456, 0.6056], ["Ti", 0.5922, 0.5505, 0.523], ["O", 0.6334, 0.5624, 0.3155], ["O", 0.885, 0.4583, 0.4986], ["O", 0.685, 0.4866, 0.5774], ["O", 0.058, 0.0607, 0.3441], ["O", 0.445, 0.3784, 0.5086], ["O", 0.4149, 0.8046, 0.7411], ["O", 0.5699, 0.8535, 0.6288], ["O", 0.1301, 0.5297, 0.5385], ["O", 0.8376, 0.3361, 0.758], ["Ti", 0.9503, 0.027, 0.6826], ["O", 0.3747, 0.639, 0.8494], ["O", 0.8582, 0.06, 0.6213], ["Ti", 0.2542, 0.4802, 0.5072], ["Ti", 0.0305, 0.1737, 0.5695], ["Ti", 0.7401, 0.3697, 0.4482], ["O", 0.0249, 0.0185, 0.5358], ["Ti", 0.9419, 0.385, 0.5746], ["Hf", 0.7361, 0.662, 0.7512], ["Ti", 0.5533, 0.7902, 0.5516], ["O", 0.3841, 0.0723, 0.701], ["O", 0.546, 0.523, 0.7942], ["Ti", 0.5261, 0.8902, 0.3695], ["Ti", 0.8268, 0.7496, 0.4606], ["O", 0.9104, 0.0605, 0.4425], ["Ti", 0.1797, 0.8464, 0.3916], ["O", 0.5533, 0.0492, 0.3386], ["O", 0.583, 0.5426, 0.8955], ["O", 0.9165, 0.8441, 0.7993], ["O", 0.925, 0.801, 0.62], ["O", 0.7852, 0.8564, 0.7015], ["Ti", 0.2913, 0.1417, 0.6605], ["Ti", 0.7497, 0.1485, 0.7654], ["O", 0.5225, 0.6385, 0.7018], ["Ti", 0.6005, 0.2843, 0.5824], ["Ti", 0.3547, 0.9512, 0.5526], ["Ti", 0.4145, 0.9764, 0.7549], ["Ti", 0.0511, 0.6369, 0.5072], ["Hf", 0.1516, 0.3574, 0.6928], ["O", 0.8768, 0.8432, 0.2714], ["O", 0.6797, 0.9874, 0.5413], ["Ti", 0.0691, 0.0637, 0.4196], ["O", 0.6552, 0.7856, 0.7901], ["O", 0.8007, 0.785, 0.3876], ["O", 0.2256, 0.0342, 0.2585], ["O", 0.2435, 0.1993, 0.4385], ["O", 0.7525, 0.2677, 0.6084], ["Ti", 0.2131, 0.5781, 0.3783], ["O", 0.9736, 0.1703, 0.7242], ["O", 0.6181, 0.9344, 0.4341], ["O", 0.7896, 0.5413, 0.7997], ["O", 0.1054, 0.5184, 0.7172], ["O", 0.5364, 0.3085, 0.4092], ["O", 0.2451, 0.8983, 0.7899], ["O", 0.2015, 0.4662, 0.4367], ["H", 0.2374, 0.0074, 0.2214], ["H", 0.9624, 0.4901, 0.3499], ["H", 0.4933, 0.9534, 0.2386], ["H", 0.3705, 0.5823, 0.3], ["H", 0.2895, 0.4655, 0.8747], ["H", 0.3153, 0.3601, 0.91], ["H", 0.8381, 0.4303, 0.8956], ["H", 0.0593, 0.0841, 0.8792]]}, "structure_after_r2scan": {"lattice_angstrom": [[11.0, 0.0, 0.0], [-5.5, 9.526, 0.0], [0.0, 0.0, 24.062]], "sites_fractional": [["Mo", 0.2337, 0.6752, 0.0669], ["S", 0.9008, 0.342, 0.0024], ["S", 0.8998, 0.3414, 0.1322], ["Mo", 0.4013, 0.0084, 0.0665], ["S", 0.0663, 0.6741, 0.0019], ["S", 0.0674, 0.6756, 0.1319], ["Mo", 0.2331, 0.1751, 0.067], ["S", 0.8984, 0.8402, 0.0022], ["S", 0.9014, 0.8423, 0.132], ["Mo", 0.4001, 0.5084, 0.0679], ["S", 0.0668, 0.1756, 0.0024], ["S", 0.0669, 0.1745, 0.1323], ["Mo", 0.5673, 0.8417, 0.0672], ["S", 0.2337, 0.5081, 0.0025], ["S", 0.2333, 0.509, 0.1324], ["Mo", 0.5673, 0.3415, 0.067], ["S", 0.2335, 0.0083, 0.0017], ["S", 0.2339, 0.0076, 0.1304], ["Mo", 0.7333, 0.6748, 0.068], ["S", 0.3999, 0.342, 0.0024], ["S", 0.4002, 0.3408, 0.1322], ["Mo", 0.9005, 0.0083, 0.067], ["S", 0.5663, 0.6745, 0.0035], ["S", 0.5667, 0.6754, 0.1329], ["Mo", 0.7336, 0.1751, 0.0671], ["S", 0.4011, 0.8414, 0.0016], ["S", 0.4007, 0.8416, 0.1313], ["Mo", 0.9002, 0.5084, 0.0674], ["S", 0.5676, 0.1753, 0.0018], ["S", 0.5669, 0.1745, 0.1319], ["Mo", 0.0661, 0.8408, 0.0665], ["S", 0.7341, 0.5098, 0.003], ["S", 0.7332, 0.5074, 0.1326], ["Mo", 0.0669, 0.3416, 0.0676], ["S", 0.734, 0.0086, 0.0022], ["S", 0.734, 0.0086, 0.1321], ["O", 0.3912, 0.8172, 0.5399], ["Hf", 0.2383, 0.6165, 0.7825], ["O", 0.55, 0.0861, 0.7932], ["O", 0.5819, 0.2642, 0.5082], ["Ti", 0.5769, 0.8157, 0.7073], ["Ti", 0.7504, 0.0776, 0.4724], ["Ti", 0.0917, 0.9475, 0.7817], ["Ti", 0.8274, 0.6124, 0.6375], ["O", 0.7433, 0.2183, 0.4363], ["O", 0.509, 0.2637, 0.2922], ["O", 0.2778, 0.0183, 0.3661], ["O", 0.3859, 0.9617, 0.2453], ["O", 0.0158, 0.3378, 0.6232], ["Ti", 0.6247, 0.432, 0.8502], ["O", 0.5508, 0.6312, 0.5924], ["Ti", 0.0288, 0.9321, 0.2974], ["O", 0.0614, 0.5924, 0.814], ["O", 0.1049, 0.1618, 0.6376], ["Ti", 0.3983, 0.0754, 0.3036], ["Ti", 0.0374, 0.8835, 0.5665], ["O", 0.4278, 0.6108, 0.5073], ["O", 0.1488, 0.7935, 0.5522], ["O", 0.3007, 0.4582, 0.6411], ["O", 0.0951, 0.677, 0.4385], ["Ti", 0.4767, 0.4925, 0.6448], ["Ti", 0.7005, 0.7505, 0.321], ["O", 0.6697, 0.8174, 0.8918], ["O", 0.1686, 0.1172, 0.8111], ["O", 0.2299, 0.4315, 0.7723], ["O", 0.0837, 0.9876, 0.7087], ["O", 0.6915, 0.5585, 0.4621], ["O", 0.2205, 0.0115, 0.5994], ["O", 0.7911, 0.0718, 0.8158], ["Ti", 0.5386, 0.6586, 0.853], ["Ti", 0.8069, 0.9263, 0.8445], ["O", 0.7252, 0.3717, 0.8907], ["O", 0.922, 0.7298, 0.5152], ["Ti", 0.6677, 0.0545, 0.6183], ["O", 0.1705, 0.3106, 0.5362], ["Ti", 0.6012, 0.4006, 0.3432], ["Ti", 0.9339, 0.5224, 0.7583], ["Ti", 0.3882, 0.2225, 0.4662], ["O", 0.7668, 0.437, 0.3734], ["O", 0.4949, 0.0727, 0.5954], ["O", 0.9565, 0.0184, 0.8903], ["O", 0.6903, 0.7671, 0.507], ["Hf", 0.3274, 0.3163, 0.7965], ["O", 0.3086, 0.5467, 0.3332], ["O", 0.2924, 0.2769, 0.7149], ["O", 0.044, 0.7899, 0.3312], ["O", 0.6531, 0.0387, 0.7001], ["O", 0.4351, 0.2885, 0.626], ["O", 0.3044, 0.7819, 0.3765], ["O", 0.9092, 0.6471, 0.7094], ["O", 0.6583, 0.5348, 0.6821], ["O", 0.5804, 0.8185, 0.3216], ["O", 0.0353, 0.8931, 0.4337], ["O", 0.0339, 0.5123, 0.3392], ["O", 0.4654, 0.2746, 0.8312], ["O", 0.2646, 0.3603, 0.8791], ["O", 0.8914, 0.2236, 0.53], ["O", 0.3356, 0.0394, 0.4906], ["O", 0.925, 0.5443, 0.6035], ["Ti", 0.5739, 0.5486, 0.5229], ["O", 0.6097, 0.5593, 0.3176], ["O", 0.8652, 0.4557, 0.4981], ["O", 0.6633, 0.4847, 0.578], ["O", 0.0364, 0.062, 0.3443], ["O", 0.4277, 0.375, 0.5101], ["O", 0.3983, 0.7986, 0.7424], ["O", 0.5535, 0.8519, 0.6294], ["O", 0.1115, 0.5294, 0.5385], ["O", 0.8203, 0.3326, 0.7559], ["Ti", 0.9348, 0.0242, 0.6825], ["O", 0.3618, 0.6325, 0.8498], ["O", 0.8424, 0.0601, 0.6216], ["Ti", 0.2356, 0.4817, 0.507], ["Ti", 0.015, 0.1738, 0.5697], ["Ti", 0.7203, 0.3659, 0.4479], ["O", 0.0083, 0.0185, 0.5363], ["Ti", 0.9252, 0.3825, 0.5746], ["Hf", 0.7218, 0.6602, 0.7518], ["Ti", 0.5351, 0.7875, 0.5517], ["O", 0.3651, 0.0621, 0.7005], ["O", 0.5321, 0.5199, 0.7938], ["Ti", 0.5035, 0.8896, 0.3701], ["Ti", 0.8081, 0.7507, 0.4604], ["O", 0.8901, 0.0554, 0.4442], ["Ti", 0.1548, 0.8431, 0.3907], ["O", 0.5298, 0.0492, 0.3405], ["O", 0.5747, 0.5364, 0.895], ["O", 0.9005, 0.8417, 0.7989], ["O", 0.91, 0.8022, 0.621], ["O", 0.7683, 0.8538, 0.7014], ["Ti", 0.2741, 0.1362, 0.6619], ["Ti", 0.7263, 0.1447, 0.766], ["O", 0.5062, 0.6345, 0.7014], ["Ti", 0.583, 0.281, 0.5827], ["Ti", 0.3357, 0.9487, 0.553], ["Ti", 0.3943, 0.968, 0.7556], ["Ti", 0.0294, 0.635, 0.5072], ["Hf", 0.1372, 0.3541, 0.6932], ["O", 0.8509, 0.8422, 0.2721], ["O", 0.662, 0.9865, 0.542], ["Ti", 0.05, 0.0634, 0.4192], ["O", 0.6394, 0.781, 0.7901], ["O", 0.7802, 0.7859, 0.3876], ["O", 0.2003, 0.0349, 0.2589], ["O", 0.224, 0.1981, 0.4397], ["O", 0.7356, 0.2652, 0.6086], ["Ti", 0.1921, 0.5759, 0.3767], ["O", 0.9623, 0.1682, 0.724], ["O", 0.5958, 0.9321, 0.4349], ["O", 0.7769, 0.5397, 0.7985], ["O", 0.0932, 0.5173, 0.7175], ["O", 0.5168, 0.308, 0.4094], ["O", 0.2257, 0.8907, 0.7904], ["O", 0.1838, 0.4691, 0.4359], ["H", 0.2159, 0.0201, 0.2201], ["H", 0.9369, 0.484, 0.3494], ["H", 0.4621, 0.9437, 0.2391], ["H", 0.3235, 0.5595, 0.2937], ["H", 0.2753, 0.4548, 0.8799], ["H", 0.3152, 0.3546, 0.9114], ["H", 0.8254, 0.4172, 0.8955], ["H", 0.0485, 0.0885, 0.8771]]}, "definitions": "The barrier for holes is the channel's valence edge less the insulator's, and that for electrons is the insulator's conduction edge less the channel's. By our own rule, the glass's valence edge passes over one filled level for every 20 anions, which in oxides usually puts it 0.2 to 0.7 eV under the highest, and with nitrogen can put it further. Its conduction edge passes over up to as many empty levels that are spread over fewer than ten atoms.", "run_times": ["r²SCAN and HSE06 on the channel in our DFT code, 2 runs (3 to 12 atoms): 8 to 30 s each on 16 vCPUs (AMD EPYC, Intel Xeon).", "melt, quench and vibrations of the glass with PET-MAD, 6 runs (102 atoms): 2,514 to 2,715 s each on 4 vCPUs (AMD EPYC).", "r²SCAN relaxation of the glass in our DFT code, 6 runs (102 atoms): 183 to 696 s each on 16 vCPUs (AMD EPYC, Intel Xeon).", "levels of the glass in our DFT code, once with HSE06 and twice with dielectric-dependent PBE0, 6 runs (102 atoms): 294 to 531 s each on 16 vCPUs (AMD EPYC, Intel Xeon).", "melt and quench of the film with PET-MAD, 16 runs (126 atoms): 794 to 2,657 s each on 4 vCPUs (AMD EPYC, Intel Xeon).", "relaxation of the sheet on the film with PET-MAD and D3, 16 runs (162 atoms): 258 to 628 s each on 4 vCPUs (AMD EPYC, Intel Xeon).", "r²SCAN+rVV10 relaxation of the stack in our DFT code, 16 runs (162 atoms): 73 to 143 s each on 16 vCPUs (AMD EPYC, Intel Xeon)."]}